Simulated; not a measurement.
{"formula": "Sc3Ir2PdSn3", "space_group": "P-62m", "property": "plasma frequency and Fermi velocity", "method": {"name": "r²SCAN", "program": "The DFT code and BoltzTraP2 26.3.1", "known_error": "In our tests on 28 metals, its plasma frequencies missed the measured ones by 13% in the median and were mostly too high, most of all in the magnets Fe and FeSn, at 1.7 and 2.6 times the measured."}, "notes": ["BoltzTraP2 interpolated the bands from 266 irreducible k-points. The sums over the Fermi surface are at 300 K, without spin–orbit coupling. The plasma frequency is Drude's, unscreened. All electrons are taken to have one mean free path λ, which isn't calculated. Correlations that make electrons heavier are left out."], "values": {"plasma_frequency_eV": 2.26, "rms_fermi_velocity_1e5_m_per_s": 4.58, "resistivity_times_mean_free_path_1e-16_ohm_m2": 49.1, "lowest_plasma_frequency_eV": 1.46, "highest_plasma_frequency_eV": 3.32, "resistivity_times_mean_free_path_along_best_axis_1e-16_ohm_m2": 26.8, "resistivity_times_mean_free_path_along_worst_axis_1e-16_ohm_m2": 83.9}, "structure": {"cell": {"a": 7.629, "c": 3.343}, "sites": [["Sc", "3f", 0.3922, 0, 0], ["Ir", "2d", "1/3", "2/3", 0.5], ["Pd", "1a", 0, 0, 0], ["Sn", "3g", 0.7175, 0, 0.5]], "relaxed_in": "r²SCAN", "starting_structure": "a calculated one from the Open Quantum Materials Database"}, "ground_state": {"method": "r²SCAN", "program": "dft", "energy_above_hull_meV_per_atom": 0, "magnetic_order": "none"}, "notes_on_the_results": {"notes": ["The plasma frequency is 1.46 eV in the ab plane and 3.32 along c, with a root mean square of 2.26. On their own k-mesh, these sums have 0.17 states per eV and atom at the Fermi level.", "The resistivity times λ is 83.9 × 10⁻¹⁶ Ω m² in the ab plane and 26.8 along c, with a harmonic mean of 49.1."]}, "run_times": {"this_property": ["r²SCAN single point with band energies (9 atoms, 300 k-points, bands at 56 k-points): 22 s on 4 vCPUs (AMD EPYC).", "r²SCAN single point with band energies, 4 runs (9 atoms, 300 k-points): from 14 s (bands at 132 k-points) to 18 s (bands at 320 k-points) on 16 vCPUs (AMD EPYC), summing to 64 s.", "BoltzTraP2, band interpolation and Boltzmann transport, 3 runs (9 atoms, 5 bands): from 5 s (56 irreducible k-points) to 6 s (132 irreducible k-points) on 4 vCPUs (Intel Xeon), summing to 16 s.", "Together these used 20 vCPU-minutes."]}}